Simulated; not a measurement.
{"formula": "K3LiPb3O8", "space_group": "R-3m", "property": "electric field gradients and quadrupole couplings", "method": {"name": "r²SCAN", "program": "dft", "known_error": "In our tests on 74 crystals, 83 quadrupole couplings of various elements lay typically 10% from the measured ones, and within 25% four times in five, though small ones can be far off."}, "notes": ["The gradients are for atoms at rest. Vzz is the tensor's principal value of largest size. A coupling is the size of eQVzz/h, for the isotope's tabulated quadrupole moment Q (Stone, IAEA, INDC(NDS)-0833, 2021). A site's number counts its element's sites in the structure's order.", "Spin–orbit coupling is left out, which can move the gradients at and beside Pb. In our tests it moved some heavy elements' by next to nothing, and Bi's in Bi₂Se₃ by over half.", "We haven't compared a gradient at Pb with measurement, so the known error doesn't cover it.", "The remaining notes are on the crystal's structure and ground state.", "The gap in r²SCAN is typically 20 to 30% too narrow, by our tests."], "structure": {"cell": {"a": 6.62, "c": 18.562}, "sites": [["K", "9d", 0.5, 0, 0.5], ["Li", "3a", 0, 0, 0], ["Pb", "9e", 0.5, 0, 0], ["O", "6c", 0, 0, 0.266], ["O", "18h", 0.1617, 0.8383, 0.6076]], "relaxed_in": "r²SCAN", "starting_structure": "a calculated one from the Alexandria database"}, "values": {"sites": {"K": {"Vzz_1e21_V_per_m2": -3.57, "asymmetry": 0.46, "isotope": "39K", "quadrupole_coupling_size_MHz": 5.2, "highest_NQR_line_MHz": 2.69}, "Li": {"Vzz_1e21_V_per_m2": 0.089, "asymmetry": 0.0, "Vzz_axis": "along c", "isotope": "7Li", "quadrupole_coupling_size_MHz": 0.087, "highest_NQR_line_MHz": 0.043}, "Pb": {"Vzz_1e21_V_per_m2": 29.6, "asymmetry": 0.21}, "O1": {"Vzz_1e21_V_per_m2": -3.48, "asymmetry": 0.0, "isotope": "17O", "quadrupole_coupling_size_MHz": 2.15, "highest_NQR_line_MHz": 0.646}, "O2": {"Vzz_1e21_V_per_m2": -10.3, "asymmetry": 0.54, "isotope": "17O", "quadrupole_coupling_size_MHz": 6.41, "highest_NQR_line_MHz": 1.83}}}, "ground_state": {"method": "r²SCAN", "program": "dft", "energy_above_hull_meV_per_atom": 27, "magnetic_order": "none"}, "run_times": {"this_property": ["r²SCAN single point with electric field gradients (15 atoms, 196 k-points): 16 s on 4 vCPUs (Intel Xeon)."]}}